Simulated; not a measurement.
{"formula": "Y2Ti2Ge2N", "space_group": "I4/mmm", "property": "plasma frequency and Fermi velocity", "method": {"name": "r²SCAN", "program": "The DFT code and BoltzTraP2 26.3.1", "known_error": "In our tests on 28 metals, its plasma frequencies missed the measured ones by 13% in the median and were mostly too high, most of all in the magnets Fe and FeSn, at 1.7 and 2.6 times the measured."}, "notes": ["BoltzTraP2 interpolated the bands from 387 irreducible k-points. The sums over the Fermi surface are at 300 K, without spin–orbit coupling. The plasma frequency is Drude's, unscreened. All electrons are taken to have one mean free path λ, which isn't calculated. Correlations that make electrons heavier are left out.", "These are the figures of the magnetic order that is given, and can change much with that order.", "The remaining notes are on the crystal's structure and ground state.", "r²SCAN can give a metal moments that are too large, or that the real one lacks, and can choose the wrong order."], "caution": "The crystal's structure or ground state is in some doubt; see the notes after the results.", "structure": {"cell": {"a": 4.123, "c": 15.04}, "sites": [["Y", "4e", 0, 0, 0.1679], ["Ti", "4c", 0, 0.5, 0], ["Ge", "4e", 0, 0, 0.3726], ["N", "2a", 0, 0, 0]], "relaxed_in": "r²SCAN", "starting_structure": "a calculated one from the Alexandria database"}, "values": {"plasma_frequency_eV": 2.75, "rms_fermi_velocity_1e5_m_per_s": 3.13, "resistivity_times_mean_free_path_1e-16_ohm_m2": 21.5, "lowest_plasma_frequency_eV": 2.38, "highest_plasma_frequency_eV": 2.92, "resistivity_times_mean_free_path_along_best_axis_1e-16_ohm_m2": 18.6, "resistivity_times_mean_free_path_along_worst_axis_1e-16_ohm_m2": 31.4, "spin_polarisation_of_current_percent": 40}, "ground_state": {"method": "r²SCAN", "program": "dft", "energy_above_hull_meV_per_atom": 4, "magnetic_order": "ferromagnetic", "kind_of_order_is_decided_in_this_method": false}, "notes_on_the_results": {"notes": ["The plasma frequency is 2.92 eV in the ab plane and 2.38 along c, with a root mean square of 2.75.", "The resistivity times λ is 18.6 × 10⁻¹⁶ Ω m² in the ab plane and 31.4 along c, with a harmonic mean of 21.5.", "The mean plasma frequency is 2.30 eV for the majority spin and 1.51 eV for the minority spin, which add in squares. In these sums the two spins have 0.37 and 0.17 states per eV and atom, with root-mean-square velocities of 3.15 and 3.09 × 10⁵ m/s. With one relaxation time, the current's spin polarisation is 40%, in favour of the majority spin.", "The remaining notes are on the crystal's structure and ground state.", "The magnetic order is undecided, since the lowest states are too close to rank with confidence."]}, "run_times": {"this_property": ["r²SCAN single point with band energies, 8 runs (7 atoms, 800 k-points, spin-polarised): from 13 s (bands at 65 k-points) to 26 s (bands at 320 k-points) on 16 vCPUs (AMD EPYC), summing to 2.4 min.", "BoltzTraP2, band interpolation and Boltzmann transport, 3 runs (7 atoms, 11 bands): from 4 s (65 irreducible k-points) to 6 s (387 irreducible k-points) on 4 vCPUs (Intel Xeon), summing to 14 s.", "Together these used 40 vCPU-minutes."]}}